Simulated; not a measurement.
{"series": "Ions by the loss of Me from AlMe(NMe2)ₙ, in the gas", "what_changes": "the number of NMe2 ligands, n", "about": "These values are gathered from the members' own records, and the series may have further members that aren't given here. A pair of members is compared in the methods that have both. The methods disagree on it if two put it in opposite orders, each by more than any stated margin, and it's otherwise too close to tell if one is within that margin. Signs are counted likewise. A percentage is null where the mean size is within the margin. Agreement between methods doesn't show that they're right.", "quantities": [{"quantity": "the threshold at 0 K of dissociative attachment, with the electron on what is lost, in eV", "methods_and_checks": ["A threshold is the least energy that an electron has to bring for the parts at rest, with no barrier or resonance calculated, and a negative one means that the step gives out energy. Single points in PySCF, in a triple-zeta basis with diffuse functions (quadruple zeta for CCSD(T)), on ωB97X-D3(BJ) structures, with a shared spin–orbit shift and, unless the value is vertical, zero-point energy. A member may never have been made. Each ion has the lowest form that any start reached. Other isomers weren't searched for, and may lie lower. Thresholds of attachment aren't checked against measurements."], "members": [{"member": "e⁻ + AlMe → Al + CH3⁻", "ωB97M-V": 3.07, "PBE0-D3(BJ)": 3.01, "r²SCAN-D4": 2.93, "B2GP-PLYP-D3(BJ)": 3.01, "CCSD(T)": 2.99}, {"member": "e⁻ + AlMe(NMe2) → Al(NMe2) + CH3⁻", "ωB97M-V": 1.48, "PBE0-D3(BJ)": 1.82, "r²SCAN-D4": 1.9, "B2GP-PLYP-D3(BJ)": 1.67, "CCSD(T)": 1.58}, {"member": "e⁻ + AlMe(NMe2)2 → Al(NMe2)2 + CH3⁻", "ωB97M-V": 3.69, "PBE0-D3(BJ)": 3.53, "r²SCAN-D4": 3.43, "B2GP-PLYP-D3(BJ)": 3.58, "CCSD(T)": 3.55}], "agreement": {"margin": 0.05, "all methods": {"on_each_member's_sign": {"agree": 3, "disagree": 0}, "on_each_pair's_order": {"agree": 3, "disagree": 0}}, "PBE0-D3(BJ) against ωB97M-V": {"on_each_member's_sign": {"agree": 3, "disagree": 0}, "on_each_pair's_order": {"agree": 3, "disagree": 0}, "mean_difference": 0.04, "mean_absolute_difference_as_percent_of_the_mean_size": 6.8, "mean_absolute_difference_in_changes_between_members_as_percent_of_their_mean_size": 22.6}, "r²SCAN-D4 against ωB97M-V": {"on_each_member's_sign": {"agree": 3, "disagree": 0}, "on_each_pair's_order": {"agree": 3, "disagree": 0}, "mean_difference": 0.00667, "mean_absolute_difference_as_percent_of_the_mean_size": 10.0, "mean_absolute_difference_in_changes_between_members_as_percent_of_their_mean_size": 30.8}, "B2GP-PLYP-D3(BJ) against ωB97M-V": {"on_each_member's_sign": {"agree": 3, "disagree": 0}, "on_each_pair's_order": {"agree": 3, "disagree": 0}, "mean_difference": 0.00667, "mean_absolute_difference_as_percent_of_the_mean_size": 4.4, "mean_absolute_difference_in_changes_between_members_as_percent_of_their_mean_size": 13.6}, "CCSD(T) against ωB97M-V": {"on_each_member's_sign": {"agree": 3, "disagree": 0}, "on_each_pair's_order": {"agree": 3, "disagree": 0}, "mean_difference": -0.04, "mean_absolute_difference_as_percent_of_the_mean_size": 3.9, "mean_absolute_difference_in_changes_between_members_as_percent_of_their_mean_size": 10.9}}}, {"quantity": "the threshold at 0 K of dissociative ionisation, in eV", "methods_and_checks": ["A threshold is the least energy that an electron has to bring for the parts at rest, with no barrier or resonance calculated, and a negative one means that the step gives out energy. Single points in PySCF, in a triple-zeta basis with diffuse functions (quadruple zeta for CCSD(T)), on ωB97X-D3(BJ) structures, with a shared spin–orbit shift and, unless the value is vertical, zero-point energy. A member may never have been made. Each ion has the lowest form that any start reached. Other isomers weren't searched for, and may lie lower. The check that follows covers only the members that are marked as within it. On 16 measured thresholds of dissociative ionisation (of halomethanes, three hydrides and three carbonyls), ωB97M-V is off by a mean of 0.25 eV (2.1%), which passes the limit of 3% that was set beforehand, as do its trends."], "members": [{"member": "e⁻ + AlMe → Al⁺ + CH3 + 2 e⁻", "ωB97M-V": 8.78, "PBE0-D3(BJ)": 9.02, "r²SCAN-D4": 8.96, "B2GP-PLYP-D3(BJ)": 8.85, "CCSD(T)": 9.01}, {"member": "e⁻ + AlMe(NMe2) → Al(NMe2)⁺ + CH3 + 2 e⁻", "ωB97M-V": 9.24, "PBE0-D3(BJ)": 9.45, "r²SCAN-D4": 9.47, "B2GP-PLYP-D3(BJ)": 9.42, "CCSD(T)": 9.54}, {"member": "e⁻ + AlMe(NMe2)2 → Al(NMe2)2⁺ + CH3 + 2 e⁻", "ωB97M-V": 9.89, "PBE0-D3(BJ)": 9.83, "r²SCAN-D4": 9.73, "B2GP-PLYP-D3(BJ)": 9.74, "CCSD(T)": 9.87}], "agreement": {"margin": 0.05, "all methods": {"on_each_member's_sign": {"agree": 3, "disagree": 0}, "on_each_pair's_order": {"agree": 3, "disagree": 0}}, "PBE0-D3(BJ) against ωB97M-V": {"on_each_member's_sign": {"agree": 3, "disagree": 0}, "on_each_pair's_order": {"agree": 3, "disagree": 0}, "mean_difference": 0.13, "mean_absolute_difference_as_percent_of_the_mean_size": 1.8, "mean_absolute_difference_in_changes_between_members_as_percent_of_their_mean_size": 27.0}, "r²SCAN-D4 against ωB97M-V": {"on_each_member's_sign": {"agree": 3, "disagree": 0}, "on_each_pair's_order": {"agree": 3, "disagree": 0}, "mean_difference": 0.0833, "mean_absolute_difference_as_percent_of_the_mean_size": 2.0, "mean_absolute_difference_in_changes_between_members_as_percent_of_their_mean_size": 35.1}, "B2GP-PLYP-D3(BJ) against ωB97M-V": {"on_each_member's_sign": {"agree": 3, "disagree": 0}, "on_each_pair's_order": {"agree": 3, "disagree": 0}, "mean_difference": 0.0333, "mean_absolute_difference_as_percent_of_the_mean_size": 1.4, "mean_absolute_difference_in_changes_between_members_as_percent_of_their_mean_size": 29.7}, "CCSD(T) against ωB97M-V": {"on_each_member's_sign": {"agree": 3, "disagree": 0}, "on_each_pair's_order": {"agree": 3, "disagree": 0}, "mean_difference": 0.17, "mean_absolute_difference_as_percent_of_the_mean_size": 2.0, "mean_absolute_difference_in_changes_between_members_as_percent_of_their_mean_size": 28.8}}}, {"quantity": "the threshold at 0 K of dissociative attachment, with the electron on what remains, in eV", "methods_and_checks": ["A threshold is the least energy that an electron has to bring for the parts at rest, with no barrier or resonance calculated, and a negative one means that the step gives out energy. Single points in PySCF, in a triple-zeta basis with diffuse functions (quadruple zeta for CCSD(T)), on ωB97X-D3(BJ) structures, with a shared spin–orbit shift and, unless the value is vertical, zero-point energy. A member may never have been made. Each ion has the lowest form that any start reached. Other isomers weren't searched for, and may lie lower. Thresholds of attachment aren't checked against measurements."], "members": [{"member": "e⁻ + AlMe → Al⁻ + CH3", "ωB97M-V": 2.8, "PBE0-D3(BJ)": 2.43, "r²SCAN-D4": 2.22, "B2GP-PLYP-D3(BJ)": 2.66, "CCSD(T)": 2.61}, {"member": "e⁻ + AlMe(NMe2)2 → Al(NMe2)2⁻ + CH3", "ωB97M-V": 2.46, "PBE0-D3(BJ)": 2.36, "r²SCAN-D4": 2.26, "B2GP-PLYP-D3(BJ)": 2.46, "CCSD(T)": 2.38}], "agreement": {"margin": 0.05, "all methods": {"on_each_member's_sign": {"agree": 2, "disagree": 0}, "on_each_pair's_order": {"agree": 0, "disagree": 0, "too_close_to_tell": 1}}, "PBE0-D3(BJ) against ωB97M-V": {"on_each_member's_sign": {"agree": 2, "disagree": 0}, "on_each_pair's_order": {"agree": 1, "disagree": 0}, "mean_difference": -0.235, "mean_absolute_difference_as_percent_of_the_mean_size": 8.9, "mean_absolute_difference_in_changes_between_members_as_percent_of_their_mean_size": 79.4}, "r²SCAN-D4 against ωB97M-V": {"on_each_member's_sign": {"agree": 2, "disagree": 0}, "on_each_pair's_order": {"agree": 0, "disagree": 0, "too_close_to_tell": 1}, "mean_difference": -0.39, "mean_absolute_difference_as_percent_of_the_mean_size": 14.8, "mean_absolute_difference_in_changes_between_members_as_percent_of_their_mean_size": 111.8}, "B2GP-PLYP-D3(BJ) against ωB97M-V": {"on_each_member's_sign": {"agree": 2, "disagree": 0}, "on_each_pair's_order": {"agree": 1, "disagree": 0}, "mean_difference": -0.07, "mean_absolute_difference_as_percent_of_the_mean_size": 2.7, "mean_absolute_difference_in_changes_between_members_as_percent_of_their_mean_size": 41.2}, "CCSD(T) against ωB97M-V": {"on_each_member's_sign": {"agree": 2, "disagree": 0}, "on_each_pair's_order": {"agree": 1, "disagree": 0}, "mean_difference": -0.135, "mean_absolute_difference_as_percent_of_the_mean_size": 5.1, "mean_absolute_difference_in_changes_between_members_as_percent_of_their_mean_size": 32.4}}}]}